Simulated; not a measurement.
{"property": "capture of carriers at a defect's level", "host": "bixbyite In₂O₃", "formula": "In2O3", "space_group": "Ia-3", "defect": "Si on a site of In next to an interstitial O", "symbol": "Si_In–O_i", "level": "(0/-1)", "lies_on": "site 2 of In's 2 kinds (6 O at a mean 2.19 Å in the crystal)", "method": "Every value is calculated by DFT, and not measured, in our plane-wave PAW DFT code. Each is under its method's name: the screened hybrid HSE06; DD-r²SCAN, which is r²SCAN with a share of 1/ε∞ = 0.232 of unscreened exact exchange; the middle-range hybrid HISS; or plain r²SCAN, whose gap is too narrow. The cell has 160 sites, on r²SCAN's lattice, with one mean-value k-point and smooth cutoffs centred on 510 eV (HSE06 and HISS) and 540 eV (DD-r²SCAN and r²SCAN). Each charge's start came from a search of many sites, shapes and spins in r²SCAN and HSE06, on an earlier build. HSE06 relaxed those starts. To find two states that a downhill path joins, one charge's structure is then given the other charge and relaxed. Each method relaxed both states at those spins, and followed each along the line through the minima, with closed shells kept unpolarised. Lower electronic states were searched for at both minima's structures, and not at the other points. The points take a looser SCF tolerance than the default, which moved a test's energy by under 0.2 meV. Where the carrier leaves its orbital on the defect, the difference of the two curves is extended as a straight line. Levels have Kumagai and Oba's correction (Phys. Rev. B 89, 195205), and count from that method's own band edges. The ions beyond the cell are added, as a second vibration that a point charge displaces, to the relaxation energies, Huang–Rhys factors, light, barriers and cross-sections. Cross-sections follow Alkauskas, Yan and Van de Walle (Phys. Rev. B 90, 075202), on each method's anharmonic curves. All take HSE06's electron–phonon coupling with the bands within 26 meV of the edge, uncorrected for the cell's charge, and a point charge's Sommerfeld factor at HSE06's harmonic mean mass. That analysis is by our own code. There is no spin–orbit coupling, dispersion term, vibrational entropy or narrowing of the gap by vibrations.", "lab_check": {"result": "This kind missed most of the marks that were set before it was compared with measurements. Only its levels passed. The figures are HSE06's, mostly for Si, Ge and GaN, and no gate oxide or silicon nitride was checked.", "levels": "Passed in HSE06 and DD-r²SCAN, and missed in the other two. 55 of 57 were found, and missed by 0.13 eV on average (10% of the gap), and by up to 0.67. DD-r²SCAN's missed by 0.13, HISS's by 0.18 and r²SCAN's by 0.28. Differences within a host missed by 0.14 eV, which is 90% of their mean size, though those over 0.2 eV had the right sign in 93% of pairs. The only three in oxides (Ga₂O₃ and ZnO) were all about 0.4 eV too shallow (34 to 71% of their depth). HSE06's gaps of GaN and AlN are 8% too narrow, and the other hybrids' 5 to 16% too wide. Oxides' gaps may be further off.", "relaxation_energies": "Missed. 20 were too large by 0.17 eV on average (53% of the measured mean), as an offset and not a factor, and the other hybrids' were larger still. In GaN about 0.07 eV of that comes from how the measured ones are defined. Changes within a host were good to 28%, and those over 0.1 eV had the right sign in 96% of pairs. Ten phonon energies were 37% too low, largely as they leave out the ions beyond the cell.", "light": "Missed. All 16 energies were too low, by 0.45 eV on average (17%; DD-r²SCAN's missed by 12% and HISS's by 11%) and by up to 1.3 in ZnO, though changes over 0.2 eV within a host all had the right sign. Ten widths in GaN were within 11% on average, but their order was unreliable.", "cross_sections": "Missed badly. 30 of 44 got a value. The 16 that release under three times their relaxation energy were off by a median factor of 10, and by up to 10⁵. The other 14 were off by a median factor of about 6,000, and by up to 10¹⁰ or more, nearly all too low, as were all 7 at attractive centres.", "barriers": "Missed. The cross-sections' own had a value for only 11, which missed by 0.02 eV on average, or as much as their size. Of the 16 classical barriers on the curves, 8 were under 0.1 eV, and the rest were 0.12 to 2.3 eV. So a high barrier or a small cross-section here doesn't show that the real capture is slow."}, "known_error": "A random sample, of 69 levels of 25 defects, was repeated in HSE06 in a cell about twice as large, at one k-point. In gaps over 2 eV the levels moved by 0.3% of the gap on average, the relaxation energies by 1.5% of their mean and the barriers by 5% of theirs. In narrower gaps those were 1.3%, 7% and 27%, the last mostly in a few cases. Cross-sections typically moved under twofold, but at worst by over 10⁵ (in Ge). By the later, fuller set of those repeats, about one in nine distances between the minima, and one in seven Huang–Rhys factors, moved by 10% or more. Searching 26 crossings in all coordinates changed their barriers by about 20% of their mean, and lowered 5 by over 0.1 eV. In a small cell, VASP's HSE06 repeated 172 sums of the two relaxation energies to 0.3% of their mean in the wider gaps, and to 0.5% in the narrower. In one more it ended in another electronic state, and was 55% higher. A barrier that rests on an extended curve is rough. Searching 61 defects again, with three times the random moves, found a lower state at 7 of their 183 stable charges (4%).", "definitions": "Q is the mass-weighted distance along the straight line from the higher charge's minimum (x = 0) to the lower's (x = 1). A charge's relaxation energy is its energy at the other's structure above its own minimum. Its phonon energy is from the cell's curvature along Q about that minimum, and its Huang–Rhys factor counts the phonons in its relaxation. A barrier on the curves is the least classical energy at which the two states meet, with the carrier at its band's edge. Tunnelling or a crossing off the line can make a real activation energy far lower, and a repulsive centre's field adds to it. Marcus's is (released − λ)²/4λ, for the mean relaxation energy λ, where the two are within twofold. A capture is inverted if it releases more than the final charge's relaxation energy. Light's energies are vertical ones, between the level and that band's edge. They're given where they lie in the gap and both charges keep the carrier on the defect, and don't show that it glows. A width is at half height, for a Gaussian. It takes one vibration along the line for all those in the cell, and so is narrower than they would give wherever soft and stiff ones both take part. A cross-section is for direct capture by many phonons alone, into one final structure, and is the coefficient over √(3kT/m), with the density-of-states mass. It leaves out capture through excited or hydrogen-like states, other vibrations, Auger capture and light, so a real one can be far larger. The carrier is taken to be in its band, though many oxides trap holes by themselves. A host's atom between the sites, with an empty site beside it, has sometimes just swung aside by about 1 Å, with its bonds whole. A small v is a vacancy.", "notes_with_values_in_HSE06_unless_they_name_another_method": ["In this host HSE06 traps a hole with no defect, about 0.12 eV from its band's edge. So a defect binds one only by as much as its level is deeper than that.", "Some of these results are doubtful; see the notes after them."], "band_gap_eV": {"HSE06": 2.6, "DD-r²SCAN": 3.52, "HISS": 3.55, "r²SCAN": 1.67}, "level_above_valence_band_eV": {"HSE06": 2.47, "DD-r²SCAN": 3.0, "HISS": 2.9, "r²SCAN": 1.84}, "distance_between_the_minima_u½Å": {"HSE06": 3.85, "DD-r²SCAN": 5.71, "HISS": 5.1, "r²SCAN": 3.43}, "longest_move_of_an_atom_Å": {"HSE06": 0.31, "DD-r²SCAN": 0.82, "HISS": 0.63, "r²SCAN": 0.3}, "part_of_each_relaxation_energy_from_ions_beyond_the_cell_eV": 0.22, "states": [{"charge": 0, "net_spin_μB": 1, "structure_in_HSE06": "One Si lies 0.54 Å from a 6-fold site of In, with 4 O at 1.62 to 1.68 Å. One O lies between the sites, with 1 Si at 1.62 Å, 4 O at 2.09 to 2.63 Å and 2 In at 2.47 to 2.52 Å. Those two atoms are 1.62 Å apart.", "relaxation_energy_eV": {"HSE06": 1.32, "DD-r²SCAN": 1.64, "HISS": 1.56, "r²SCAN": 1.07}, "phonon_energy_meV": {"HSE06": 27, "DD-r²SCAN": 22, "HISS": 22, "r²SCAN": 27}, "Huang_Rhys_factor": {"HSE06": 44.0, "DD-r²SCAN": 69.0, "HISS": 65.0, "r²SCAN": 34.0}}, {"charge": -1, "net_spin_μB": 0, "structure_in_HSE06": "One O lies between the sites, with 3 In at 2.02 to 2.11 Å and 3 O at 2.50 to 2.62 Å. One Si lies 0.65 Å from a 6-fold site of In, with 4 O at 1.58 to 1.69 Å. One O lies between the sites, with 1 Si at 1.58 Å, 2 In at 2.23 to 2.79 Å and 4 O at 2.43 to 2.73 Å. A 4-fold site of O is empty, 1.16 Å from the O, 2.63 Å from the Si and 1.40 Å from the O.", "relaxation_is_a_rough_one_from_an_extended_curve_in": "r²SCAN", "relaxation_energy_eV": {"HSE06": 1.42, "DD-r²SCAN": 1.51, "HISS": 1.63, "r²SCAN": 1.06}, "phonon_energy_meV": {"HSE06": 27, "DD-r²SCAN": 23, "HISS": 24, "r²SCAN": 27}, "Huang_Rhys_factor": {"HSE06": 48.0, "DD-r²SCAN": 58.0, "HISS": 63.0, "r²SCAN": 34.0}}], "electron_capture": {"reaction": "Si_In–O_i(0) + e⁻ → Si_In–O_i(-1)", "centre": "neutral", "energy_released_eV": {"HSE06": 0.14, "DD-r²SCAN": 0.52, "HISS": 0.64, "r²SCAN": -0.17}, "Marcus's_barrier_eV": {"HSE06": 0.28, "DD-r²SCAN": 0.18, "HISS": 0.14, "r²SCAN": 0.36}, "absorbed_light_that_frees_the_carrier_eV": {"HSE06": 1.45, "DD-r²SCAN": 2.16, "HISS": 2.2, "r²SCAN": 0.9}, "direct_multiphonon_cross_section_at_300_K_cm²": {"HSE06": 1.1e-21, "HISS": 5.4e-19, "r²SCAN": 2e-23}, "its_range_among_the_hybrids_in_decades": 2.7, "in_HSE06": {"coupling_eV_per_u½Å": 0.0036, "coupling_taken_at": "Si_In–O_i(-1)", "Sommerfeld_factor_at_300_K": 1.0, "coefficient_at_300_K_cm³_per_s": 2.8e-14, "cross_section_cm²": {"150 K": "under 1e-24", "450 K": 2.4e-20}, "its_activation_energy_near_300_K_eV": 0.23}}, "hole_capture": {"reaction": "Si_In–O_i(-1) + h⁺ → Si_In–O_i(0)", "centre": "attractive", "energy_released_eV": {"HSE06": 2.47, "DD-r²SCAN": 3.0, "HISS": 2.9, "r²SCAN": 1.84}, "barrier_rests_on_an_extended_curve_in": "HSE06, DD-r²SCAN and HISS", "Marcus's_barrier_eV": {"HSE06": 0.22, "DD-r²SCAN": 0.32, "HISS": 0.27, "r²SCAN": 0.14}, "emitted_light_eV": {"HSE06": 1.15, "DD-r²SCAN": 1.36, "HISS": 1.35, "r²SCAN": 0.77}, "its_width_at_0_K_eV": {"HSE06": 0.45, "DD-r²SCAN": 0.45, "HISS": 0.47, "r²SCAN": 0.4}, "doubts_on_the_cross_section": "An attractive centre often captures much faster through its hydrogen-like states.", "direct_multiphonon_cross_section_at_300_K_cm²": {"HSE06": 1.2e-18, "HISS": 5.3e-19, "r²SCAN": 4.6e-17}, "its_range_among_the_hybrids_in_decades": 0.4, "in_HSE06": {"coupling_eV_per_u½Å": 0.012, "coupling_taken_at": "Si_In–O_i(-1)", "Sommerfeld_factor_at_300_K": 33.0, "coefficient_at_300_K_cm³_per_s": 6.3e-12, "cross_section_cm²": {"150 K": 1.8e-19, "450 K": 7e-18}, "its_activation_energy_near_300_K_eV": 0.1}}, "agreement_between_methods": {"the_level_lies": {"in the gap's upper half": "HSE06, DD-r²SCAN and HISS", "outside the gap": "r²SCAN"}, "the_lower_barrier_on_the_curves_is": {"the electron's": "HSE06, DD-r²SCAN and HISS", "the hole's": "r²SCAN"}, "the_electron's_capture_is": {"not inverted": "HSE06, DD-r²SCAN, HISS and r²SCAN"}, "the_hole's_capture_is": {"inverted": "HSE06, DD-r²SCAN, HISS and r²SCAN"}, "range_of_λ_among_the_hybrids_as_percent_of_its_mean": 15}, "atoms_in_HSE06": {"orbital_that_takes_the_carrier": "By Löwdin's projections at x = 0.5 and one k-point, which can make like atoms differ, it has 61% on O5 (mostly p) and 24% on O1 (mostly p), and 2% on the half of the atoms that is furthest from the defect.", "bonds_and_near_distances_that_change_most_Å_from_0_to_-1": ["O1–O5 2.09 → 2.50", "In2–O1 2.522 → 2.789", "In1–O8 2.348 → 2.605", "In1–O1 2.472 → 2.233", "In2–O5 2.246 → 2.107", "In1–O9 2.216 → 2.326", "In3–O8 2.157 → 2.091"], "columns": "atom | place at x = 0, in Å from the defect's middle | move to x = 1, in Å | moments at x = 0 and 1, in μB | Bader charges likewise", "nearest_atoms": ["Si1 | -0.24 -0.64 0.44 | -0.11 0.03 0.02 | 0.02 0.00 | 3.27 3.27", "O1 | 0.24 0.64 -0.44 | -0.31 0.02 -0.01 | 0.27 0.00 | -1.40 -1.59", "O2 | -1.22 -1.53 -0.57 | -0.07 -0.05 0.04 | 0.00 0.00 | -1.53 -1.52", "O3 | 0.65 -1.62 1.47 | -0.04 0.01 -0.02 | 0.00 0.00 | -1.54 -1.54", "O4 | -1.26 0.21 1.47 | -0.06 -0.04 0.11 | 0.02 0.00 | -1.50 -1.50", "O5 | 1.56 1.10 -1.99 | 0.19 0.19 -0.04 | 0.65 0.00 | -0.88 -1.26", "In1 | -0.12 2.32 -2.22 | 0.04 -0.15 0.12 | 0.00 0.00 | 2.02 2.01", "In2 | 2.38 1.90 -0.06 | 0.01 0.00 -0.06 | 0.00 0.00 | 2.01 1.98", "O6 | 1.67 1.09 1.73 | -0.05 -0.03 -0.08 | 0.00 0.00 | -1.29 -1.29", "O7 | 1.56 -2.06 -1.07 | 0.00 0.03 -0.03 | 0.00 0.00 | -1.30 -1.30", "O8 | 1.50 3.18 -3.67 | 0.08 0.09 -0.09 | 0.01 0.00 | -1.30 -1.29", "O9 | -1.27 3.54 -3.67 | 0.04 -0.05 0.04 | 0.00 0.00 | -1.31 -1.32", "O10 | 3.54 0.85 -3.67 | 0.09 0.02 -0.07 | 0.03 0.00 | -1.30 -1.30", "In3 | 0.27 4.54 -4.81 | 0.00 -0.01 0.01 | 0.00 0.00 | 1.97 1.96"]}, "curves_in_HSE06": {"columns": "x | Q in u½Å | the cell's energy in eV above its own minimum, of Si_In–O_i(0) | of Si_In–O_i(-1). Brackets mark a point that the curve leaves out, as one charge's electrons are changing their state there or before it, and a dash one that wasn't obtained.", "points": ["-1.35 | -5.20 | 1.950 | –", "-0.99 | -3.79 | 1.395 | (2.605)", "-0.66 | -2.54 | 0.613 | (2.292)", "-0.34 | -1.30 | 0.155 | (1.820)", "0.00 | 0.00 | 0.000 | (1.199)", "0.25 | 0.96 | 0.077 | 0.717", "0.50 | 1.92 | 0.297 | 0.322", "0.75 | 2.88 | 0.642 | 0.080", "1.00 | 3.85 | 1.093 | 0.000", "1.33 | 5.12 | 1.803 | 0.137", "1.69 | 6.51 | (2.632) | 0.596", "2.07 | 7.94 | – | 1.397", "2.46 | 9.45 | – | 2.595"]}, "host_crystal": {"primitive_cell_Å": ["5.0785 5.0785 5.0785", "5.0785 -5.0785 -5.0785", "-5.0785 5.0785 -5.0785"], "supercell_matrix": [[-1, 1, 0], [-1, -1, -2], [-1, -2, -1]], "nearest_image_Å": 14.4, "means_over_directions_in_r²SCAN": {"optical_permittivity": 4.31, "static_permittivity": 10.5, "mean_longitudinal_optical_phonon_meV": 70}, "masses_of_one_band_and_valley_in_HSE06": {"electron": {"density_of_states": 0.22, "harmonic_mean": 0.22}, "hole": {"density_of_states": 5.0, "harmonic_mean": 4.4}}}, "notes_on_the_results": {"notes_with_values_in_HSE06_unless_they_name_another_method": ["Si_In–O_i(0) is never the lowest charge (a negative U), by at least 0.38 eV: +1 and -1 are equal at 2.23 eV from the valence band's edge.", "This Si_In–O_i(-1) lies 0.62 eV above the lowest that was found at that charge, and so is metastable. The level between the two charges' lowest states is at 1.84 eV from the valence band's edge.", "At the other charge's structure Si_In–O_i(-1) has a lower electronic state than the one whose values are given: by 0.33 eV in HSE06 (net spin 0 μB), 0.28 eV in DD-r²SCAN (net spin 0 μB) and 0.08 eV in HISS (net spin 0 μB).", "In HSE06 the curves leave out one or more points at or between the minima, from where the energy or slope breaks from their trend, so barriers beyond that are less sure.", "In DD-r²SCAN an atom ended over 0.25 Å from its start, so the values are for another structure than HSE06's.", "In DD-r²SCAN and HISS an atom moves by over 0.6 Å, so one straight vibration describes the change only roughly.", "In r²SCAN the level lies outside the gap, so one of the two charges would give up its carrier to a band."]}, "run_times": ["HSE06 relaxation and search for lower electronic states in our DFT code, 4 runs (161 atoms): 23 to 50 s each on one H100.", "HSE06 in our DFT code: both charges' relaxations, the points of both curves, and the searches for lower electronic states (161 atoms): 198 s on one H100.", "HSE06 relaxation of the perfect supercell, and band edges in the primitive cell, in our DFT code (160 atoms): 18 s on one H200.", "HSE06 electron–phonon couplings with the band edges in our DFT code (161 atoms): 232 s on one H100.", "DD-r²SCAN in our DFT code: both charges' relaxations, the points of both curves, and the searches for lower electronic states (161 atoms): 357 s on one H100.", "DD-r²SCAN relaxation of the perfect supercell, and band edges in the primitive cell, in our DFT code (160 atoms): 17 s on one H100.", "HISS in our DFT code: both charges' relaxations, the points of both curves, and the searches for lower electronic states (161 atoms): 326 s on one H100.", "HISS relaxation of the perfect supercell, and band edges in the primitive cell, in our DFT code (160 atoms): 38 s on one H200.", "r²SCAN in our DFT code: both charges' relaxations, the points of both curves, and the searches for lower electronic states (161 atoms): 1,117 s on 32 vCPUs (AMD EPYC 9755).", "r²SCAN relaxation of the perfect supercell, and band edges in the primitive cell, in our DFT code (160 atoms): 28 s on 32 vCPUs (AMD EPYC)."]}